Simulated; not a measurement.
{"formula": "K3LiNp2Te6", "space_group": "C2/m", "property": "refractive index and optical absorption", "method": {"name": "r²SCAN+rVV10 by independent particles, moved to HSE06's gap, without excitons, local fields, phonons or spin–orbit coupling", "program": "dft", "known_error": "We have no test on magnets, and in our tests on 54 other crystals with direct gaps over 1.2 eV, it missed the refractive index measured below the gap by 3% on average."}, "notes": ["In a magnet one shift for all transitions is crude, and those within an ion's own shell, which colour many such crystals, are missing. Its magnetic order, with its orbitals, has less symmetry than the given structure, and so adds to any difference between polarisations. Domains, or warmth, would average that part out. With Np, spin–orbit coupling could lower the edge by anything from almost nothing to about 1.2 eV, and no value from this spectrum is corrected for that. If p, d or f levels of Np and Te form a band edge, spin–orbit coupling mixes them, which can brighten a weak or forbidden transition, though not one that parity forbids, and can shrink the spread between polarisations. r²SCAN+rVV10 misplaces the f levels of Np, so the transitions from or to them are unreliable.", "Spin–orbit coupling, which is left out, splits a partly filled f shell, and may change the gap and this spectrum markedly.", "The onsets share the error of HSE06's gap. We have no test on such magnets, and in our tests on four magnetic dioxides of actinides HSE06 missed the measured gap by 0.3 eV on average.", "The remaining notes are on the crystal's structure and ground state.", "A partly filled 5f shell has several states in r²SCAN, and a calculation can end in one that is up to 0.1 eV per atom above the lowest, with another gap and another ranking of the magnetic orders.", "The ground state's moments on neptunium are the spins alone, without the orbital moments that spin–orbit coupling brings. The real moments on neptunium, and their order, may be quite different, or they may vanish.", "With moments on an open 5f shell, the gap in r²SCAN+rVV10 was typically one to two thirds of HSE06's in our tests, both without spin–orbit coupling, which may narrow them.", "r²SCAN+rVV10 can choose the wrong magnetic order, or give one to a crystal that really has none."], "structure": {"cell": {"a": 7.777, "b": 13.465, "c": 8.438, "beta": 107.8}, "sites": [["K", "2a", 0, 0, 0], ["K", "4g", 0, 0.338, 0], ["Li", "2d", 0, 0.5, 0.5], ["Np", "4h", 0, 0.1673, 0.5], ["Te", "4i", 0.2282, 0, 0.7068], ["Te", "8j", 0.2408, 0.3292, 0.7096]], "relaxed_in": "r²SCAN+rVV10", "starting_structure": "a calculated one from the Alexandria database"}, "values": {"refractive_index_at_long_wavelengths": 2.55, "electronic_permittivity": 6.5, "refractive_index_at_589_nm": 3.02, "refractive_index_at_589_nm_by_polarisation": {"nearly perpendicular to the ab plane": 2.67, "at 28° from b": 3.14, "at 28° from a": 3.24}, "birefringence_at_long_wavelengths": 0.261, "birefringence_at_589_nm": 0.567, "abbe_number": null, "onset_of_direct_absorption_at_1_per_μm_eV": 1.71, "onset_above_band_gap_eV": 0.06, "onset_of_direct_absorption_at_10_per_μm_eV": 2.07, "direct_absorption_at_589_nm_per_μm": 11, "efficiency_of_an_ideal_solar_cell_0.5_μm_thick_by_direct_absorption_percent": 27.6}, "ground_state": {"method": "r²SCAN+rVV10", "program": "dft", "energy_above_hull_meV_per_atom": 18, "magnetic_order": "antiferromagnetic"}, "notes_on_the_results": {"notes": ["Every transition is moved up by 0.75 eV, which makes the least direct gap 1.67 eV, as in HSE06. That is also its band gap, to within 0.02 eV.", "The transition across r²SCAN+rVV10's least direct gap is forbidden or nearly so: its Kane energy 2|p|²/m is under 0.01 eV. The first transition at that point whose mean Kane energy is 1 eV or more lies 1.83 eV higher.", "Some polarisation reaches 1 per μm at 1.69 eV, and at 1.83 eV all of them do, a spread of 0.14 eV. The first polarisation lies at 33° from b and the last nearly perpendicular to the ab plane, 80° apart.", "Up to 9 eV, the mean ε₂, smoothed by 0.1 eV, has peaks of 4.3 at 2.4 eV, 6.9 at 3.9 eV and 7.7 at 7.5 eV.", "Light of 589 nm lies above the direct gap, so the index there is the real part of a complex one, which we haven't tested and which can change fast with the wavelength. The mean index doesn't rise from 656 nm to 486, where it is 3.10 and 2.60, so it has no Abbe number.", "Sunlight (AM1.5G) offers 23.9 mA/cm² above the band gap of 1.65 eV, of which a film 500 nm thick on a mirror, with no reflection at its front, absorbs 22.2. With only the radiative loss of a perfect absorber with that gap, a film's efficiency would be 27.6%."]}, "run_times": {"this_property": ["HSE06 single point with band energies, 2 runs (24 atoms, 12 k-points, bands at 8 k-points, spin-polarised): 38 to 46 min each on 32 vCPUs.", "PBEsol+U single point, 2 runs (24 atoms, 4 k-points, spin-polarised): 19 s to 11 min each on 4 vCPUs (Intel Xeon).", "PBEsol+U search for the lowest filling of the orbitals (24 atoms, 4 k-points, spin-polarised, light settings): 9.2 min on 4 vCPUs (Intel Xeon).", "r²SCAN+rVV10 single point with independent-particle optics, with its SCF unconverged, 2 runs (24 atoms, 60 k-points, spin-polarised): 18 min (191 empty bands) and 18 min (1 k-point for the optics, 88 empty bands) on 16 vCPUs (Intel Xeon).", "r²SCAN+rVV10 single point with independent-particle optics, 2 runs (24 atoms, 60 k-points, spin-polarised): 19 min (1 k-point for the optics, 88 empty bands) and 61 min (191 empty bands, k·p interpolation between the k-points) on 32 vCPUs (Intel Xeon).", "Together these used 99 vCPU-hours."]}}